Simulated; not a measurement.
{"formula": "PdAgAu2", "space_group": "Fm-3m", "property": "plasma frequency and Fermi velocity", "method": {"name": "r²SCAN", "program": "The DFT code and BoltzTraP2 26.3.1", "known_error": "In our tests on 28 metals, its plasma frequencies missed the measured ones by 13% in the median and were mostly too high, most of all in the magnets Fe and FeSn, at 1.7 and 2.6 times the measured."}, "notes": ["BoltzTraP2 interpolated the bands from 120 irreducible k-points. The sums over the Fermi surface are at 300 K, without spin–orbit coupling. The plasma frequency is Drude's, unscreened. All electrons are taken to have one mean free path λ, which isn't calculated. Correlations that make electrons heavier are left out."], "values": {"plasma_frequency_eV": 6.75, "rms_fermi_velocity_1e5_m_per_s": 10.5, "resistivity_times_mean_free_path_1e-16_ohm_m2": 11.5}, "structure": {"cell": {"a": 6.462}, "sites": [["Pd", "4a", 0, 0, 0], ["Ag", "4b", 0.5, 0.5, 0.5], ["Au", "8c", 0.25, 0.25, 0.25]], "relaxed_in": "r²SCAN", "starting_structure": "a calculated one from the Materials Project"}, "ground_state": {"method": "r²SCAN", "program": "dft", "energy_above_hull_meV_per_atom": 31, "magnetic_order": "none"}, "notes_on_the_results": {"notes": ["On their own k-mesh, these sums have 0.27 states per eV and atom at the Fermi level.", "The remaining notes are on the crystal's structure and ground state.", "The crystal lies 31 meV per atom above another structure of this formula, one from Alexandria in space group P4/mmm."]}, "run_times": {"this_property": ["r²SCAN single point with band energies, 3 runs (4 atoms, 9×9×9 k-mesh): from 8 s (bands at 47 k-points) to 16 s (bands at 320 k-points) on 4 vCPUs (Intel Xeon), summing to 33 s.", "BoltzTraP2, band interpolation and Boltzmann transport, 2 runs (4 atoms, 3 bands): 5 s (47 irreducible k-points) and 5 s (120 irreducible k-points) on 4 vCPUs (AMD EPYC).", "Together these used 2.9 vCPU-minutes."]}}